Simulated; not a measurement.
{"fragment": "H2", "formula": "H2", "covered_by": "acac*, 4 in the cell, or 2.2 a nm²", "abbreviations": {"acac": "acetylacetonate, C5H7O2"}, "face": "Rh(211)", "about": "Part of a network of reactions for the thermal atomic layer deposition of Rh on itself. The slab was cut from the crystal at rev-vdW-DF2's lattice (a = 3.811 Å), and is 8.4 Å thick, with its lowest 50% of atoms held. It has (111) terraces three atoms wide, between (100) steps. In rev-vdW-DF2's tests of this slab with Cl, CO and an adatom, a finer k-mesh than the energies' moved an energy of adsorption by up to 0.02 eV (1.3%), a wider cell (where the site was the same) by 0.006 eV (0.4%), and more held layers by 0.03 eV (1.7%), where the percentages are of those energies' mean size. The clean slab has no moment in rev-vdW-DF2, but r²SCAN+rVV10 has a magnetic state that is 2 meV an atom lower, which isn't used.", "method": "Plane-wave PAW DFT in our DFT code. rev-vdW-DF2 made the structures and vibrations, from starts that learned potentials proposed, and r²SCAN+rVV10, optB88-vdW and RPBE are single points on those structures. optB88-vdW is close kin to rev-vdW-DF2, so their agreement shows little. RPBE has no dispersion, so it binds large fragments too weakly, to the slab and to each other. A star marks what is adsorbed. Energies are electronic, with no zero-point energy unless they say so. PET-MAD ran with D3 dispersion. The slab is Rh120, with its lowest 60 atoms held, in a cell of 1.78 nm² by 25 Å, with a dipole correction. Its k-mesh is 2×2 shifted for structures and 2×2 shifted for energies, which are extrapolated from a Gaussian smearing of 0.2 eV. Each energy had a search for lower electronic states. rev-vdW-DF2's also tested for a magnet, and the other methods have spin only where it found one. In a bond or a structure the slab's atoms are marked (s) and the layer's (l), and z is from the slab's highest atom under the layer alone. Atoms count as bonded within 1.22 times the sum of their covalent radii plus 0.1 Å, and hollows of different stacking aren't told apart. Wavenumbers are with the slab held still, so by the reduced mass the stretch of a bond to one of its atoms is too low, by up to about half where that atom is much the lighter. The layer is held still too, so the stretch of a heavy atom's bond to one of its light atoms can be several times too low. The layer's copies are spectators, and whatever the equation names is added to them. Every structure has that same count, which stay whole on the slab but are arranged anew, and its energy is taken against the layer alone, as its own search arranged it, which needn't be the lowest way. What is added can squeeze the spectators into the rest of a small cell, which can cost more than on a wide face at this coverage. Only a metal atom that is added, bare or in a complex, may bond to spectators, and not if one of its ligands is their like. Any other bond to one counts as another species, and so as another step. Whether such a layer would form, or last at a process's temperature, isn't tested here.", "the_layer_alone_in_rev-vdW-DF2": {"copies_by_their_bonds": {"C to 1 Rh (×2); O to 1 Rh (×2)": 4}}, "known_errors": ["Against 9 binding energies of H, O and small molecules on Ru, Rh and Ir, derived from measurements, the mean absolute error was 0.33 eV (29% of the mean size) in rev-vdW-DF2, 0.49 (43%) in r²SCAN+rVV10, 0.33 (29%) in optB88-vdW and 0.29 (25%) in RPBE. In rev-vdW-DF2, all of them were too strong. RPBE's error is mostly that of NH₃ and two alkanes, which it binds too weakly or not at all. In rev-vdW-DF2, 7 differences between them of over 0.2 eV (0.61 on average) were 25% off, and 100% had the right sign. So rev-vdW-DF2 missed our pass mark (0.2 eV and 25%, with differences under 50% off and 85% right in sign). Trends between faces are barely tested. No measured case had a halogen, a precursor or a large ligand, or was on Mo or a compound.", "That check is of clean faces. Among spectators only two values were checked, water's binding among O on Ru and CO's barrier to burning among O on Rh (with 0.44 of a layer, against the measured 0.5), and the mean absolute error was 0.18 eV (20% of the mean size) in rev-vdW-DF2, 0.33 (37%) in r²SCAN+rVV10, 0.18 (21%) in optB88-vdW and 0.27 (30%) in RPBE. These are too few for a pass.", "A lower arrangement may exist. A fragment that is no step's reactant has seldom had such a start.", "Of 161 random states and tops on covered faces, a search twice as long from another seed found one lower by over 0.1 eV for 29 (18%), by 1.12 eV at most, and only a higher one for 25. It found one for 1 of the 2 that had none.", "In 14 random cases with no spin in the narrower cells, VASP's r²SCAN+rVV10 gave the saddles' heights over their two ends within 0.008 eV of this program's on average (1.0% of their mean size), and 0.04 eV at worst."], "search": "The learned potential PET-MAD relaxed 56 starts, and then 48 changes to the lowest. The starts brought the free molecule down onto the layer or into a hole in it, or took its poses from the clean face, so a lower form may lie behind a barrier. Some were set aside, as it broke up (13 starts); it left the surface (1 start). Another learned potential relaxed the lowest again. DFT relaxed 5 of the proposed structures. The given state is from one that was taken from the path of a step.", "reaction": "H2(g) → H2*", "its_energy_eV": {"covered": {"rev-vdW-DF2": -0.21, "r²SCAN+rVV10": -0.31, "optB88-vdW": -0.14, "RPBE": -0.07, "range": "0.24 eV, 132% of their mean size (0.17 eV without RPBE)", "signs": "agree"}, "clean": {"rev-vdW-DF2": -0.59, "r²SCAN+rVV10": -0.75, "optB88-vdW": -0.52, "RPBE": -0.38}}, "rise_from_the_clean_face_eV": {"rev-vdW-DF2": 0.38, "r²SCAN+rVV10": 0.44, "optB88-vdW": 0.38, "RPBE": 0.32, "range": "0.12 eV, 32% of their mean size (0.06 eV without RPBE)", "signs": "agree"}, "entrance": {"about": "A rough estimate of what it costs to get through the layer. PET-MAD pressed the molecule through the layer onto the slab and lifted it off in several ways, and DFT relaxed only the highest point of the lowest one or two, with the height of its centre held and springs that keep its bonds from stretching far, which can raise it. A point whose layer then moved by over 0.8 Å is passed over, so the easiest way in may be lower. It lay 2.5 Å from the slab. That is no saddle, it includes any rearranging of the layer, and the factor has no entropy. The layer moved by up to 0.7 Å in that relaxation, so a point further in may lie higher.", "above_the_free_molecule_eV": {"r²SCAN+rVV10": 0.1, "RPBE": 0.48, "signs": "agree"}, "°C": [200, 300, 400], "log10_Boltzmann_factor": {"rev-vdW-DF2": [-2.0, -1.6, -1.4], "r²SCAN+rVV10": [-1.0, -0.9, -0.7], "optB88-vdW": [-2.1, -1.7, -1.4], "RPBE": [-5.2, -4.3, -3.6], "range": [4.2, 3.4, 2.9], "range_without_RPBE": [1.1, 0.8, 0.7]}}, "in_rev-vdW-DF2": {"bonded": "H to 1 Rh (×2)", "bonded_on_the_clean_face": "H to 1 Rh (×2)", "bonds_to_the_slab_Å": {"H1–Rh(s)": [1.69], "H2–Rh(s)": [1.7]}, "own_bonds_Å": {"H1–H2": 0.91}, "bader_charge_e": 0.04, "bader_charges_e": {"H1": 0.03, "H2": 0.01}, "work_function_eV": {"the_layer_alone": 4.33, "with_it": 4.16}, "wavenumbers_cm-1": "167 250 347 852 1720 2427", "to_the_nearest_spectators_Å": ["H1–H(l) 2.46", "H1–O(l) 2.71", "H1–O(l) 3.26"], "structure_Å": "H1 0.00 0.00 0.98; H2 -0.78 0.39 0.70; Rh(s) 0.17 0.21 -0.70; H(l) -0.98 -0.51 3.18; O(l) 0.24 -2.67 1.36; O(l) 1.84 2.51 1.94"}, "notes": ["Some of the clean face's values are from a cell of another width."], "doubts": ["Some of these results are doubtful; see the notes after them."], "notes_on_the_results": {"doubts": ["On PET-MAD 13 of 56 starts of H2* broke up, so it may split where it reaches the slab, as most of those starts put it in a ready hole in the layer. Its state is only the lowest that stayed whole.", "On PET-MAD 13 of 40 starts of H2* on the clean face broke up, so it may split as it lands. Its state is only the lowest that stayed whole."]}, "run_times": ["a search for a fragment's layers with the learned potential PET-MAD (260 atoms): 11,988 s on 16 vCPUs (AMD EPYC).", "anneals by molecular dynamics, and relaxations with a learned potential, and not DFT (176 atoms): 127 s on one shared H100.", "relaxations with a learned potential, and not DFT, 2 runs (176 to 178 atoms): 3 s each on one shared H100.", "rev-vdW-DF2 relaxation of a slab in our DFT code, 9 runs (176 to 178 atoms): 127 to 1,355 s each on 16 vCPUs (AMD EPYC, Intel Xeon).", "rev-vdW-DF2 single point on a slab in our DFT code, with a search for lower electronic states, 5 runs (176 to 178 atoms): 103 to 967 s each on 16 vCPUs (AMD EPYC, Intel Xeon).", "a search for a fragment's poses with the learned potential PET-MAD (122 atoms): 992 s on 16 vCPUs (Intel Xeon).", "a search for a fragment's poses among spectators with the learned potential PET-MAD (178 atoms): 2,177 s on 16 vCPUs (AMD EPYC).", "r²SCAN+rVV10 single point on a slab in our DFT code, with a search for lower electronic states, 3 runs (176 to 178 atoms): 394 to 1,009 s each on 16 vCPUs (Intel Xeon).", "optB88-vdW single point on a slab in our DFT code, with a search for lower electronic states, 3 runs (176 to 178 atoms): 156 to 192 s each on 16 vCPUs (Intel Xeon).", "RPBE single point on a slab in our DFT code, with a search for lower electronic states, 3 runs (176 to 178 atoms): 73 to 110 s each on 16 vCPUs (AMD EPYC, Intel Xeon).", "rev-vdW-DF2 force constants of an adsorbate by finite differences in our DFT code (178 atoms): 494 s on 16 vCPUs (AMD EPYC).", "rev-vdW-DF2 relaxation with a molecule's height held in our DFT code, with the learned potential PET-MAD choosing the steps, 2 runs (178 atoms): 682 to 939 s each on 16 vCPUs (Intel Xeon)."]}